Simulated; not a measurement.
{"formula": "NiPt3Ge", "space_group": "Pnma", "property": "Bader charges", "method": {"name": "r²SCAN, with Bader's analysis of the density", "program": "our DFT code", "known_error": "In our tests on over 100 crystals, our DFT code's and VASP's mean charges of an element differed by 0.01 e in the median, and by about 0.3 e at most, in perchlorates, where our DFT code's match a calculation with all the electrons."}, "notes": ["Sites are numbered by element in the order of the structure's list, and are given only where an element's atoms differ by 0.05 e or more.", "A Bader charge is not an oxidation state: in a salt it's usually smaller, and in an alloy it also counts how the atoms share the space.", "Our own script averages the atoms' charges, and gives any maximum of the density on a bond between two like atoms of a non-metal or metalloid to those atoms.", "Electrons between the atoms, as in an electride, count as an atom's unless the density has a maximum there.", "The values leave out spin–orbit coupling.", "The remaining notes are on the crystal's structure and ground state.", "r²SCAN can give a metal moments that are too large, or that the real one lacks, and can choose the wrong order."], "values": {"mean_charges_e": {"Ni": 0.42, "Pt": -0.41, "Ge": 0.82}, "charges_of_unlike_sites_e": {"Pt1": -0.39, "Pt2": -0.48, "Pt3": -0.37}, "mean_basin_volumes_Å3": {"Ni": 10.0, "Pt": 17.0, "Ge": 11.3}}, "structure": {"cell": {"a": 5.331, "b": 3.919, "c": 13.847}, "sites": [["Ni", "4c", 0.1215, 0.25, 0.0419], ["Pt", "4c", 0.0938, 0.25, 0.8541], ["Pt", "4c", 0.1359, 0.25, 0.4469], ["Pt", "4c", 0.2431, 0.25, 0.2246], ["Ge", "4c", 0.1019, 0.25, 0.631]], "relaxed_in": "r²SCAN", "starting_structure": "a calculated one from the Alexandria database"}, "ground_state": {"method": "r²SCAN", "program": "our DFT code", "energy_above_hull_meV_per_atom": 63, "magnetic_order": "antiferromagnetic"}, "run_times": {"this_property": ["Our DFT code, r²SCAN single point with Bader charges (40 atoms, 160 k-points, spin-polarised): 4.2 min on 16 vCPUs (AMD EPYC)."]}}